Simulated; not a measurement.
{"material": "amorphous Ti₀.₆Si₀.₄O₁.₄₅N₀.₃₆ on GaN", "family": "amorphous insulators on GaN and silicon carbide", "design": {"channel": "GaN", "host": "Ti", "guest": "Si", "share": 0.4, "nitrogen": 0.2}, "what": "one cell of amorphous Ti₀.₆Si₀.₄O₁.₄₅N₀.₃₆", "formula": "Ti24N14O59Si16", "method": "Quenched from the melt with the learned potential PET-MAD, which also gave the vibrations, and relaxed with its cell in r²SCAN (our DFT code). The gap with vibrations is from one snapshot, so its difference from the gap at rest is noisy. A gap is at Γ. It passes over one filled level for every 20 anions, and up to as many empty ones that are spread over fewer than ten atoms. The optical permittivity is from r²SCAN in VASP.", "check_against_measurements": {"summary": "Barriers for holes were compared with 18 photoemission values from three groups, mostly of simple oxides on GaN. A change of insulator within one group's values was 0.63 eV off, against 1.03 eV for predicting no change, but among the metal oxides alone it was hardly better than predicting no change. Barriers for electrons failed the same check (1.6 eV off, no better than no change), and oxynitrides, the interface's own dipole and the other properties are unchecked.", "properties": {"barrier for holes": {"bar": "missed, with an error in a change of 0.63 eV, where 0.5 was allowed and predicting no change gives 1.03", "least_change_taken_as_resolved": "0.65 eV"}}, "failed": {"barrier for electrons": "an error in a change of 1.63 eV, against a bar of 0.50 and 1.60 for predicting no change"}}, "known_limit": "Against 12 measured cases on GaN and SiC, ten of this method's conduction edges were within about 0.8 eV, as often high as low. MgO's was about 3 eV too low, and that of an oxide of Al and Ti 1.5 eV too high. So a change in the barrier for electrons between insulators was no better than predicting none.", "caveats": ["By our own rule, a cell is partly crystallised if its cations' strongest Bragg peak is over half a perfect crystal's. Glassy ones have 0.15 to 0.4 of it, and some lie between.", "The hybrid's gaps of these glasses can miss those of real films by about 2 eV either way. Silica's is 9.9 eV against a measured 8.9 (Afanas'ev and Stesmans, 2000), and MgO's barriers on GaN are 2.3 eV for holes and 0.1 for electrons, against a measured 1.2 and 2.8 (Supardan and colleagues, 2019)."], "quench_ps": 13.8, "partly_crystallised": false, "density_g_cm3": 2.719, "optical_permittivity_zz": 3.491, "gap_ev": {"r2scan": 2.978, "hse06": 3.972, "dielectric_dependent_pbe0": 5.065, "dielectric_dependent_pbe0_with_vibrations": 4.989}, "cations": {"Si": {"anions_around": 4.062, "median_bond_angstrom": 1.653}, "Ti": {"anions_around": 4.875, "median_bond_angstrom": 1.889}}, "largest_force_left_ev_angstrom": 0.055, "structure_from_learned_potential": {"lattice_angstrom": [[11.851, 0.0, 0.0], [0.0, 11.851, 0.0], [0.0, 0.0, 11.851]], "sites_fractional": [["Si", 0.8289, 0.8265, 0.806], ["O", 0.2342, 0.0745, 0.1511], ["O", 0.9794, 0.841, 0.4872], ["O", 0.4174, 0.9871, 0.5493], ["O", 0.2976, 0.8382, 0.3838], ["Si", 0.336, 0.3133, 0.3435], ["Si", 0.55, 0.9562, 0.5301], ["O", 0.7534, 0.7154, 0.4224], ["O", 0.2718, 0.4818, 0.0182], ["O", 0.4357, 0.666, 0.4194], ["O", 0.861, 0.294, 0.9031], ["Ti", 0.8563, 0.7397, 0.3044], ["Ti", 0.0799, 0.7588, 0.1459], ["O", 0.1835, 0.9305, 0.608], ["O", 0.4227, 0.0395, 0.309], ["N", 0.7825, 0.1586, 0.0794], ["Ti", 0.0631, 0.7024, 0.4625], ["Ti", 0.0334, 0.9117, 0.6334], ["O", 0.0632, 0.0666, 0.0055], ["Si", 0.6914, 0.4989, 0.995], ["O", 0.7304, 0.9222, 0.8185], ["O", 0.0353, 0.0591, 0.711], ["Si", 0.5969, 0.9026, 0.785], ["Ti", 0.3516, 0.5152, 0.1513], ["O", 0.3961, 0.8906, 0.1329], ["Ti", 0.4602, 0.6557, 0.63], ["O", 0.7073, 0.5279, 0.1332], ["O", 0.9429, 0.0936, 0.2175], ["O", 0.2951, 0.0378, 0.9463], ["O", 0.6619, 0.0505, 0.2283], ["O", 0.0493, 0.4409, 0.941], ["Ti", 0.0473, 0.5845, 0.6658], ["Ti", 0.1411, 0.5605, 0.97], ["O", 0.4316, 0.2392, 0.9344], ["N", 0.3004, 0.3841, 0.7981], ["N", 0.9876, 0.5747, 0.5084], ["Ti", 0.789, 0.1439, 0.2612], ["Si", 0.1965, 0.1001, 0.0187], ["O", 0.7926, 0.9149, 0.539], ["Ti", 0.4501, 0.0813, 0.9284], ["O", 0.6763, 0.3614, 0.9992], ["N", 0.2696, 0.3881, 0.4508], ["N", 0.4366, 0.6112, 0.7781], ["Ti", 0.5852, 0.7119, 0.4021], ["Si", 0.8461, 0.8226, 0.0543], ["O", 0.2317, 0.2188, 0.3487], ["O", 0.0821, 0.7301, 0.6278], ["Si", 0.2561, 0.5141, 0.5108], ["Ti", 0.545, 0.1167, 0.3325], ["Ti", 0.3163, 0.7635, 0.0972], ["Ti", 0.9295, 0.0436, 0.0811], ["O", 0.8581, 0.8915, 0.3223], ["Si", 0.595, 0.3384, 0.3824], ["N", 0.322, 0.6548, 0.2222], ["N", 0.6935, 0.2491, 0.3237], ["Ti", 0.9162, 0.4359, 0.8718], ["Ti", 0.7197, 0.7861, 0.5819], ["Si", 0.683, 0.046, 0.0827], ["O", 0.841, 0.1922, 0.6185], ["Ti", 0.3111, 0.3279, 0.9391], ["O", 0.0267, 0.5922, 0.0971], ["O", 0.5992, 0.0736, 0.4751], ["O", 0.7822, 0.7364, 0.7108], ["O", 0.5988, 0.5759, 0.9344], ["O", 0.8752, 0.544, 0.284], ["O", 0.3701, 0.5332, 0.5893], ["N", 0.7854, 0.9477, 0.0639], ["O", 0.8236, 0.0883, 0.4069], ["O", 0.5126, 0.0063, 0.8043], ["N", 0.8281, 0.5276, 0.9637], ["O", 0.8732, 0.3646, 0.1174], ["N", 0.5567, 0.0528, 0.0281], ["O", 0.6068, 0.4687, 0.3379], ["O", 0.3187, 0.3936, 0.2324], ["O", 0.0582, 0.376, 0.3613], ["Ti", 0.3034, 0.9639, 0.2266], ["N", 0.2143, 0.6312, 0.437], ["O", 0.1614, 0.5916, 0.818], ["Ti", 0.7603, 0.2346, 0.4941], ["Ti", 0.2941, 0.5199, 0.7479], ["O", 0.9488, 0.8668, 0.7578], ["O", 0.8438, 0.7672, 0.9293], ["O", 0.8235, 0.7249, 0.1506], ["O", 0.1731, 0.4977, 0.6224], ["O", 0.8509, 0.3548, 0.4611], ["O", 0.5702, 0.8607, 0.428], ["O", 0.0949, 0.2455, 0.5384], ["O", 0.1791, 0.7107, 0.0221], ["O", 0.501, 0.4958, 0.1423], ["O", 0.6323, 0.3237, 0.5151], ["O", 0.56, 0.7868, 0.8536], ["Si", 0.8833, 0.9575, 0.444], ["Ti", 0.3078, 0.8851, 0.54], ["O", 0.6034, 0.6632, 0.5586], ["N", 0.1945, 0.8436, 0.1898], ["O", 0.978, 0.8639, 0.0847], ["N", 0.5985, 0.8797, 0.6418], ["Si", 0.3151, 0.6994, 0.36], ["O", 0.2015, 0.2346, 0.9892], ["Si", 0.7952, 0.2905, 0.0245], ["Si", 0.1523, 0.3017, 0.4297], ["Ti", 0.9379, 0.4626, 0.4017], ["Si", 0.6025, 0.54, 0.2206], ["N", 0.4719, 0.2697, 0.3522], ["O", 0.4156, 0.6876, 0.9978], ["O", 0.0149, 0.7218, 0.302], ["O", 0.3598, 0.7703, 0.6202], ["Si", 0.502, 0.6677, 0.8926], ["O", 0.5968, 0.671, 0.2541], ["O", 0.9867, 0.0287, 0.5122], ["Ti", 0.9904, 0.1524, 0.608], ["Ti", 0.8877, 0.5201, 0.1212], ["O", 0.9361, 0.5103, 0.7374]]}, "structure_after_r2scan": {"lattice_angstrom": [[11.944, 0.281, 0.273], [0.281, 11.584, 0.104], [0.273, 0.104, 12.1]], "sites_fractional": [["Si", 0.8272, 0.8241, 0.8026], ["O", 0.2325, 0.0827, 0.1629], ["O", 0.0138, 0.8622, 0.4527], ["O", 0.4125, 0.9909, 0.5558], ["O", 0.3089, 0.8432, 0.3852], ["Si", 0.336, 0.3171, 0.3553], ["Si", 0.5456, 0.9589, 0.5321], ["O", 0.7517, 0.7051, 0.4222], ["O", 0.2773, 0.4768, 0.0285], ["O", 0.4409, 0.6558, 0.4201], ["O", 0.8771, 0.2889, 0.9102], ["Ti", 0.8489, 0.7263, 0.2966], ["Ti", 0.0848, 0.7626, 0.1536], ["O", 0.1766, 0.9186, 0.6059], ["O", 0.4211, 0.0456, 0.3118], ["N", 0.7851, 0.1577, 0.0835], ["Ti", 0.0624, 0.7062, 0.4469], ["Ti", 0.0251, 0.9156, 0.6243], ["O", 0.0742, 0.0618, 0.0144], ["Si", 0.6953, 0.5025, 0.9916], ["O", 0.7223, 0.9171, 0.8204], ["O", 0.0291, 0.064, 0.705], ["Si", 0.5941, 0.904, 0.7813], ["Ti", 0.3542, 0.5148, 0.156], ["O", 0.397, 0.8926, 0.1454], ["Ti", 0.461, 0.6416, 0.6325], ["O", 0.7056, 0.5353, 0.1255], ["O", 0.9401, 0.0797, 0.2165], ["O", 0.306, 0.0352, 0.9641], ["O", 0.6605, 0.0481, 0.2263], ["O", 0.059, 0.4433, 0.9366], ["Ti", 0.0135, 0.5777, 0.6367], ["Ti", 0.1458, 0.5611, 0.9779], ["O", 0.4311, 0.2456, 0.9376], ["N", 0.2841, 0.3885, 0.8037], ["N", 0.98, 0.5684, 0.4881], ["Ti", 0.7857, 0.1362, 0.2577], ["Si", 0.2018, 0.1005, 0.0318], ["O", 0.8187, 0.8889, 0.5373], ["Ti", 0.4554, 0.0849, 0.9357], ["O", 0.6846, 0.3627, 0.0002], ["N", 0.2589, 0.3929, 0.4584], ["N", 0.4341, 0.6054, 0.78], ["Ti", 0.5879, 0.7075, 0.4069], ["Si", 0.8542, 0.818, 0.0464], ["O", 0.2393, 0.2181, 0.3614], ["O", 0.0446, 0.7288, 0.6106], ["Si", 0.2503, 0.5201, 0.5208], ["Ti", 0.5421, 0.1173, 0.3311], ["Ti", 0.32, 0.7685, 0.1049], ["Ti", 0.9352, 0.038, 0.0802], ["O", 0.8571, 0.8784, 0.3228], ["Si", 0.5942, 0.3425, 0.3802], ["N", 0.3304, 0.6578, 0.2279], ["N", 0.6918, 0.2474, 0.3205], ["Ti", 0.9291, 0.4314, 0.8721], ["Ti", 0.7227, 0.7783, 0.584], ["Si", 0.6868, 0.0471, 0.0822], ["O", 0.8231, 0.1923, 0.6159], ["Ti", 0.3043, 0.3312, 0.9425], ["O", 0.0246, 0.592, 0.0943], ["O", 0.5942, 0.0743, 0.471], ["O", 0.7858, 0.7303, 0.7114], ["O", 0.6, 0.5763, 0.9297], ["O", 0.8675, 0.5424, 0.2759], ["O", 0.3625, 0.5301, 0.5944], ["N", 0.7916, 0.9465, 0.0605], ["O", 0.8186, 0.0783, 0.4038], ["O", 0.5104, 0.0129, 0.8069], ["N", 0.8322, 0.5285, 0.9597], ["O", 0.8754, 0.3646, 0.117], ["N", 0.5632, 0.0555, 0.0288], ["O", 0.6094, 0.4748, 0.334], ["O", 0.3193, 0.3982, 0.2443], ["O", 0.0625, 0.3739, 0.3504], ["Ti", 0.3015, 0.9676, 0.2383], ["N", 0.2173, 0.6417, 0.4421], ["O", 0.1761, 0.6146, 0.8412], ["Ti", 0.7558, 0.2294, 0.4886], ["Ti", 0.2829, 0.5286, 0.754], ["O", 0.9402, 0.874, 0.7493], ["O", 0.8536, 0.7659, 0.9231], ["O", 0.8286, 0.7184, 0.1418], ["O", 0.1623, 0.5157, 0.6306], ["O", 0.8533, 0.3427, 0.4488], ["O", 0.5652, 0.8585, 0.4347], ["O", 0.0818, 0.2544, 0.5383], ["O", 0.1888, 0.7066, 0.0435], ["O", 0.5043, 0.4996, 0.1484], ["O", 0.6306, 0.3289, 0.5087], ["O", 0.551, 0.7846, 0.8408], ["Si", 0.8917, 0.9514, 0.4357], ["Ti", 0.3095, 0.8856, 0.5401], ["O", 0.6037, 0.6612, 0.5644], ["N", 0.1908, 0.8528, 0.1978], ["O", 0.9819, 0.8591, 0.0763], ["N", 0.6078, 0.8893, 0.6394], ["Si", 0.3244, 0.7007, 0.3634], ["O", 0.1993, 0.2374, 0.9989], ["Si", 0.8039, 0.291, 0.0283], ["Si", 0.1492, 0.3048, 0.4325], ["Ti", 0.9337, 0.455, 0.3871], ["Si", 0.6031, 0.5483, 0.2178], ["N", 0.473, 0.2762, 0.3587], ["O", 0.4148, 0.6917, 0.9969], ["O", 0.0105, 0.7088, 0.2968], ["O", 0.3686, 0.7689, 0.6166], ["Si", 0.4977, 0.6657, 0.8881], ["O", 0.6019, 0.6809, 0.256], ["O", 0.9729, 0.0367, 0.5166], ["Ti", 0.9766, 0.1605, 0.6083], ["Ti", 0.8871, 0.5253, 0.1123], ["O", 0.9322, 0.4873, 0.7293]]}, "run_times": ["r²SCAN and HSE06 on the channel's crystal in our DFT code (4 atoms): 11 s on 16 vCPUs (Intel Xeon).", "melt, quench and vibrations of the glass with PET-MAD, 6 runs (113 atoms): 1,363 to 2,914 s each on 4 vCPUs (AMD EPYC, Intel Xeon).", "r²SCAN relaxation of the glass in our DFT code, 6 runs (113 atoms): 298 to 844 s each on 16 vCPUs (Intel Xeon).", "levels of the glass in our DFT code, once with HSE06 and twice with dielectric-dependent PBE0, 6 runs (113 atoms): 553 to 2,884 s each on 16 vCPUs (AMD EPYC, Intel Xeon).", "melt and quench of the insulator on the channel with PET-MAD, 10 runs (289 atoms): 1,116 to 4,372 s each on 16 vCPUs (AMD EPYC).", "r²SCAN relaxation of the stack in our DFT code, 10 runs (379 atoms): 285 to 872 s each on 16 vCPUs (AMD EPYC, Intel Xeon)."]}